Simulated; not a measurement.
{"formula": "AgCuCdSiTe4", "space_group": "I-4", "property": "second-order optical susceptibility", "method": {"name": "r²SCAN perturbation theory to third order, for the electrons at low frequency with the ions held, on the structure from r²SCAN+rVV10", "program": "The DFT code, with our own scripts for the figures over directions", "known_error": "The error of these figures isn't known, since our tests against measurement counted no such run."}, "notes": ["The response has local fields but no excitons, and keeps r²SCAN's own gap, which is about 0.7 eV on its k-mesh, though a mesh can miss the band edges.", "Copper's filled 3d levels lie too high in r²SCAN, which often makes the gap far too narrow, so the electrons' response may be several times too large.", "The values leave out spin–orbit coupling.", "The remaining notes are on the crystal's structure and ground state.", "r²SCAN+rVV10 puts Cu's and Ag's filled d levels too high, so such a compound's gap is typically 0.6 to 1.1 eV too narrow, and can close.", "With spin–orbit coupling a gap in r²SCAN+rVV10 is usually too narrow, so it needn't be nearer the real one than the gap without."], "caution": "Some of these results are doubtful; see the notes after them.", "structure": {"cell": {"a": 6.231, "c": 12.021}, "sites": [["Ag", "2a", 0, 0, 0], ["Cu", "2b", 0, 0, 0.5], ["Cd", "2c", 0, 0.5, 0.25], ["Si", "2d", 0, 0.5, 0.75], ["Te", "8g", 0.2151, 0.2581, 0.6214]], "relaxed_in": "r²SCAN+rVV10", "starting_structure": "a calculated one from the Open Quantum Materials Database"}, "values": {"powder_d_pm_per_V": null, "largest_d_with_pump_and_harmonic_polarised_alike_pm_per_V": null}, "ground_state": {"method": "r²SCAN+rVV10", "program": "dft", "energy_above_hull_meV_per_atom": 12, "magnetic_order": "none"}, "notes_on_the_results": {"notes": ["This run failed a check, so its figures are only in these notes, as calculated, and aren't given as values. In r²SCAN+rVV10 the least direct gap is only 0.65 eV, under our limit of 0.7 eV, below which a response of third order depends strongly on the gap, and may not be converged.", "d = χ⁽²⁾/2 in pm/V, with x, y and z along a, b and c: d₁₄ = +183, d₃₁ = +17.5, and symmetry gives the rest.", "Kurtz and Perry's root mean square over orientations, as for a powder, is 156 pm/V. With the pump and its harmonic polarised alike, d reaches 213 pm/V, at θ = 55° from z and φ = 42° from x.", "The electrons' refractive index at low frequency is 3.183 for light polarised across c and 3.248 along it. Miller's ratio, the powder's d over the cube of the mean susceptibility of 9.27, is 0.195 pm/V. The run bounds its own numerical error at 0.13 pm/V in an entry of d."]}, "run_times": {"this_property": ["r²SCAN DFPT Raman tensors and χ⁽²⁾ with their ground state (8 atoms, 4×4×4 k-mesh, 7×7×7 k-mesh for the density and further k-points of its own for the field's response): 22 min on 16 vCPUs (AMD EPYC)."]}}